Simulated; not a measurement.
{"formula": "Ba2AlS4", "space_group": "P-1", "property": "surface energy and band edges", "of": {"face": "(1 0 0)", "termination": "S, with AlS at 0.65 Å beneath it as cut"}, "method": {"name": "r²SCAN+rVV10 on a slab, with HSE06 for the band edges that are marked so", "program": "dft", "known_error": "In our tests on ten faces, ionisation energies were on average 0.4 eV off in HSE06 and 0.8 in r²SCAN, and up to 1.1 and 1.7 too low (MgO), and seven faces' affinities 0.3 and 0.4 eV off on average, and up to 0.9 and 1.2; the surface energy is untested."}, "notes": ["The band edges are the crystal's own, and leave out the face's states in the gap.", "The cut breaks 9.8 Ba–S (3.15 to 3.44 Å) and 1.6 Al–S (2.28 Å) bonds per nm², for the two new faces together.", "The slab is bare and stoichiometric. A learned potential (PET-OMat) chose its cut and starting positions, from which r²SCAN+rVV10 relaxed it, with its middle held. A reconstruction may have been missed.", "The remaining notes are on the crystal's structure and ground state.", "The gap in r²SCAN+rVV10 is typically 20 to 30% too narrow, by our tests."], "caution": "Some of these results are doubtful; see the notes after them.", "structure": {"cell": {"a": 6.19, "b": 9.874, "c": 12.732, "alpha": 104.14, "beta": 90.32, "gamma": 91.25}, "sites": [["Ba", "2i", 0.2361, 0.0753, 0.384], ["Ba", "2i", 0.2502, 0.4209, 0.1026], ["Ba", "2i", 0.255, 0.9017, 0.853], ["Ba", "2i", 0.2567, 0.6239, 0.4735], ["Al", "2i", 0.1779, 0.8023, 0.1182], ["Al", "2i", 0.3188, 0.2021, 0.6965], ["S", "2i", 0.076, 0.3456, 0.3127], ["S", "2i", 0.1849, 0.2313, 0.8648], ["S", "2i", 0.235, 0.3305, 0.584], ["S", "2i", 0.2455, 0.0231, 0.1155], ["S", "2i", 0.2555, 0.6486, 0.9647], ["S", "2i", 0.2677, 0.9717, 0.6117], ["S", "2i", 0.3182, 0.7469, 0.2682], ["S", "2i", 0.4159, 0.3446, 0.3136]], "relaxed_in": "r²SCAN+rVV10", "starting_structure": "a guess, made by putting other elements into another crystal's structure, and relaxing or resizing it with learned potentials", "slab": {"atoms": 84, "thickness_A": 18.6, "surface_cell": {"a": 9.87, "b": 12.73, "gamma": 104.1}}}, "values": {"surface_energy_J_per_m2": 0.53, "ionisation_energy_eV": 5.18, "electron_affinity_eV": 3.09, "ionisation_energy_hse06_eV": 5.56, "electron_affinity_hse06_eV": 2.67, "gap_at_face_eV": 1.89, "filled_surface_states_above_valence_top_eV": 0.21, "tensile_surface_stress_averaged_over_directions_N_per_m": 0.5, "outer_atoms_move_out_from_slab_middle_A": {"S": -0.11}}, "ground_state": {"method": "r²SCAN+rVV10", "program": "dft", "energy_above_hull_meV_per_atom": 0, "magnetic_order": "none"}, "notes_on_the_results": {"notes": ["Relaxing moves Al atoms by up to 1.2 Å, so the values are of a face that has rearranged, and may no longer end as it was cut.", "Another cut of this face gives 0.53 J/m²."]}, "run_times": {"this_property": ["The learned potential PET-OMat, first guess at the structure, which DFT may not use (28 atoms): 9 s on 4 vCPUs (AMD EPYC).", "The learned potential PET-OMat, screening and relaxations of candidate slabs, 3 runs (at most 128 atoms): from 59 s (1 face) to 9.5 min (14 faces) on 16 vCPUs, summing to 13 min.", "r²SCAN+rVV10 relaxation in a fixed cell, 8 runs (cell with vacuum): from 14 s (28 atoms, 6 k-points, 5 steps) to 81 s (84 atoms, 4 k-points, 7 steps) on 16 vCPUs (AMD EPYC), summing to 5.4 min.", "r²SCAN+rVV10 single point, 15 runs: from 8 s (28 atoms, 4 k-points, cell with vacuum) to 42 s (84 atoms, 6 k-points, cell with vacuum) on 16 vCPUs, summing to 5.4 min.", "r²SCAN+rVV10 single point with band energies, 6 runs: from 7 s (28 atoms, 18 k-points, bands at 1 k-point) to 95 s (84 atoms, 8 k-points, bands at 17 k-points, cell with vacuum) on 16 vCPUs (AMD EPYC), summing to 5.4 min.", "HSE06 single point with band energies (28 atoms, 12 k-points, bands at 1 k-point): 22 s on 32 vCPUs (AMD EPYC).", "HSE06 single point, 4 runs (cell with vacuum): from 26 s (28 atoms, 4 k-points) to 67 s (56 atoms, 2 k-points) on 16 vCPUs (AMD EPYC), summing to 3.5 min.", "Together these used 9.0 vCPU-hours.", "These runs were for 4 cuts of its faces together."]}}